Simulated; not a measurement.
{"formula": "SrAgScTe2Se", "space_group": "Cmcm", "property": "Bader charges", "method": {"name": "r²SCAN+rVV10, with Bader's analysis of the density", "program": "our DFT code", "known_error": "In our tests on over 100 crystals, our DFT code's and VASP's mean charges of an element differed by 0.01 e in the median, and by about 0.3 e at most, in perchlorates, where our DFT code's match a calculation with all the electrons."}, "notes": ["A Bader charge is not an oxidation state: in a salt it's usually smaller, and in an alloy it also counts how the atoms share the space.", "Our own script averages the atoms' charges, and gives any maximum of the density on a bond between two like atoms of a non-metal or metalloid to those atoms.", "The values leave out spin–orbit coupling.", "The remaining notes are on the crystal's structure and ground state.", "r²SCAN+rVV10 puts Cu's and Ag's filled d levels too high, so such a compound's gap is typically 0.6 to 1.1 eV too narrow, and can close.", "With spin–orbit coupling a gap in r²SCAN+rVV10 is usually too narrow, so it needn't be nearer the real one than the gap without."], "values": {"mean_charges_e": {"Ag": 0.08, "Sr": 1.5, "Sc": 1.74, "Te": -1.09, "Se": -1.13}, "mean_basin_volumes_Å3": {"Ag": 20.4, "Sr": 19.9, "Sc": 12.0, "Te": 39.6, "Se": 30.1}}, "structure": {"cell": {"a": 4.272, "b": 14.241, "c": 10.626}, "sites": [["Ag", "4c", 0, 0.4746, 0.25], ["Sr", "4c", 0, 0.7423, 0.25], ["Sc", "4a", 0, 0, 0], ["Te", "8f", 0, 0.3587, 0.046], ["Se", "4c", 0, 0.08, 0.25]], "relaxed_in": "r²SCAN+rVV10", "starting_structure": "a calculated one from the Open Quantum Materials Database"}, "ground_state": {"method": "r²SCAN+rVV10", "program": "our DFT code", "energy_above_hull_meV_per_atom": 67, "magnetic_order": "none"}, "run_times": {"this_property": ["Our DFT code, r²SCAN+rVV10 single point with Bader charges (12 atoms, 144 k-points): 42 s on 4 vCPUs (AMD EPYC)."]}}